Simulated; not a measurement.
{"formula": "C6H18B3Cl6N3Si3", "space_group": "R3c", "property": "relaxed structure and formation energy", "method": {"name": "r²SCAN+rVV10", "program": "dft", "known_error": "On molecular and organic crystals with hydrogen in our tests, none with a Hubbard U, it put 14 formation energies 0.1 eV per atom below their measured enthalpies, and made volumes 5% too small, on average. Its competing phases and elements may have used any of our builds. Put on one zero, their energies agreed within 0.13 meV per atom in nine of ten, but about one magnetic run in fifty ended in another state."}, "notes": ["The hull is built from a list of measured and predicted phases of these elements, in the same method. Most of those were relaxed by a learned potential and then loosely by DFT, which in a few left the potential's cell as it was.", "The formation energy leaves out zero-point energy, which matters with so much hydrogen, and in our tests those of compounds rich in N–H bonds lay 0.06 to 0.19 eV per atom below their measured enthalpies.", "The cohesive energy is relative to free atoms, and not to free molecules.", "An organic compound can lie far above the hull and still keep, since its bonds change only over high barriers.", "The groups are judged by their atoms' distances, and leave out bonds to metals.", "A label such as H1 counts that element's sites, in the structure's order.", "Our list of phases has no other structure of this formula, so none was compared.", "In a crystal of molecules, the gap in r²SCAN+rVV10 was typically 35 to 45% narrower than by G₀W₀ in our tests."], "values": {"formation_energy_eV_per_atom": -0.635, "energy_above_hull_meV_per_atom": 49, "cohesive_energy_eV_per_atom": 4.33, "band_gap_eV": 5.79, "gap_is_direct": false, "least_direct_gap_eV": 5.83, "density_g_per_cm3": 1.56, "volume_Å3_per_atom": 12.59, "magnetic_order": "none", "covalent_groups_of_non_metals_per_formula_unit": {"C6H18B3Cl6N3Si3": 1}, "dimensions_of_bonding": 0, "is_polar": true, "nearest_neighbours_Å": {"N–H": 1.01, "H–C": 1.09, "N–B": 1.43, "Si–C": 1.84, "Si–Cl": 2.07}, "neighbours": {"N": "1 H at 1.01 Å and 2 B at 1.43 Å (B–N–B 124°)", "H1": "1 N at 1.01 Å, facing 1 Cl at 2.76 Å (N–H···Cl 175°)", "H2, H3, H4, H5 and H6": "1 C at 1.09 to 1.10 Å", "Si": "2 C at 1.84 Å (115° apart) and 2 Cl at 2.07 and 2.08 Å [SiC₂Cl₂ tetrahedron, angles 104 to 115°]", "B": "2 N at 1.43 Å (116° apart) and 1 C at 1.58 Å", "C1": "3 H at 1.09 Å and 1 Si at 1.84 Å", "C2": "2 H at 1.09 and 1.10 Å (107° apart), 1 B at 1.58 Å and 1 Si at 1.84 Å (B–C–Si 111°)", "Cl1 and Cl2": "1 Si at 2.07 to 2.08 Å"}, "lowest_mixture_of_other_formulas": [{"formula": "SiCH2Cl2", "space_group": "P-1", "share_of_atoms": 0.462, "formation_energy_eV_per_atom": -0.797}, {"formula": "CH4", "space_group": "I-43m", "share_of_atoms": 0.385, "formation_energy_eV_per_atom": -0.258, "structure_is_from": "the Materials Project"}, {"formula": "BN", "space_group": "P6_3/mmc", "share_of_atoms": 0.154, "formation_energy_eV_per_atom": -1.409, "structure_is_from": "the Materials Project"}], "energy_above_that_mixture_meV_per_atom": 49}, "measured": ["Measured at an unlisted temperature: a = 17.138 Å and c = 12.587 Å (Jaeschke and Jansen, Zeitschrift für anorganische und allgemeine Chemie 630, 239, 2004; COD 1541773). The relaxed volume is 8.0% smaller. In the measured cell, the relaxed fractional coordinates put every atom but H within 0.14 Å of its measured place, and every H within 0.26 Å. A measured place of H is often rough, above all where it was found with X-rays, which hardly see H and put it too near the atom that it is bonded to.", "Measured: volume 13.68 Å³/atom (diffraction)."], "structure": {"cell": {"a": 16.765, "c": 12.107}, "sites": [["N", "18b", 0.005, 0.0862, 0], ["H", "18b", 0.0085, 0.1481, -0.0023], ["H", "18b", 0.0494, 0.234, 0.5294], ["H", "18b", 0.0604, 0.5415, 0.9653], ["H", "18b", 0.0782, 0.2511, 0.179], ["H", "18b", 0.0792, 0.1591, 0.7488], ["H", "18b", 0.1659, 0.4272, 0.2011], ["Si", "18b", 0.1263, 0.4442, 0.0142], ["B", "18b", 0.0893, 0.0052, 0.4993], ["C", "18b", 0.0821, 0.2249, 0.2601], ["C", "18b", 0.1582, 0.4807, 0.1588], ["Cl", "18b", 0.0201, 0.3636, 0.6741], ["Cl", "18b", 0.1981, 0.4281, 0.4436]], "relaxed_in": "r²SCAN+rVV10", "before_relaxation": {"source": "a measured one from the Crystallography Open Database", "space_group": "R3c", "cell": {"a": 17.138, "c": 12.587}, "sites": [["N", "18b", 0.0053, 0.0837, 0], ["H", "18b", 0.0084, 0.1354, 0.0009], ["H", "18b", 0.0421, 0.2199, 0.5264], ["H", "18b", 0.0587, 0.5287, 0.9674], ["H", "18b", 0.0742, 0.2427, 0.2003], ["H", "18b", 0.0856, 0.1728, 0.7673], ["H", "18b", 0.1705, 0.4406, 0.1971], ["Si", "18b", 0.1289, 0.4458, 0.022], ["B", "18b", 0.0872, 0.0051, 0.4993], ["C", "18b", 0.0825, 0.2263, 0.2706], ["C", "18b", 0.1619, 0.4848, 0.1587], ["Cl", "18b", 0.0138, 0.3634, 0.6863], ["Cl", "18b", 0.2012, 0.4296, 0.453]]}}, "notes_on_the_results": {"notes": ["DFT reaches this structure both by itself and after a learned potential has taken the relaxation's first steps. No distortion of lower symmetry was looked for, except any that an order of spins or orbitals brings, so the crystal may be unstable against one.", "Its volume ends 8% smaller than in the measured structure from which it began. The calculation leaves out thermal and zero-point expansion.", "Through its 2 C and 2 Cl, Si shares a corner with 1 B. Through its 2 N and 1 C, B shares corners with 1 Si and 2 B (B–N–B 124°).", "The strongest bonds, judged by their lengths, form separate H₁₈Si₃B₃C₆N₃Cl₆ groups, and the shortest contact between those is H–H at 2.57 Å. Between atoms other than H it is Cl–Cl at 3.55 Å.", "The formation energy is relative to N₂ molecules, H₂ molecules, diamond Si, α-rhombohedral B, graphite and Cl₂ molecules.", "The relaxed crystal is itself among the listed phases, one from the Materials Project, and the Materials Project or the COD lists a sample in its space group.", "No moments survive from a start with parallel spins.", "The band gap is indirect, from the zone-boundary point k = (0.5, 0.5, 0) to Γ. The least direct gap lies at Γ. Here k is in the reciprocal axes of the conventional cell."]}, "run_times": {"relaxation_and_ground_state": ["The learned potential PET-MAD, first guess at the structure, which DFT may not use (78 atoms): 23 s on 4 vCPUs (AMD EPYC).", "r²SCAN+rVV10 single point, 2 runs (78 atoms, 3×3×3 k-mesh, spin-polarised): 25 to 31 s each on 16 vCPUs.", "r²SCAN+rVV10 relaxation, 4 runs (78 atoms): from 16 s (2×2×2 k-mesh, 4 steps) to 47 s (3×3×3 k-mesh, 9 steps) on 16 vCPUs (AMD EPYC), summing to 1.9 min.", "r²SCAN+rVV10 single point with band energies, 2 runs (78 atoms, 3×3×3 k-mesh): 19 s (bands at 14 k-points) and 19 s (bands at 9 k-points) on 16 vCPUs (AMD EPYC).", "Together these used 56 vCPU-minutes."]}}